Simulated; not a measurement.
{"formula": "FePt", "space_group": "P4/mmm", "property": "surface energy and work function", "of": {"face": "(1 0 0)", "terminations": ["Fe, with Pt at 1.37 Å beneath it as cut", "Pt, with Fe at 1.37 Å beneath it as cut"]}, "method": {"name": "r²SCAN on a slab", "program": "dft", "known_error": "In our r²SCAN tests on four faces of Fe and Ni, work functions were 0.25 to 1.0 eV too low, and Fe's mean surface energy matched measurement; other magnets' are untested."}, "notes": ["The slab was started in the crystal's magnetic order, and no other was tried at the face.", "The surface stress is rough: in our test on one face of a metal, it went from 0.8 to 1.9 N/m with the mesh and the thickness.", "The moments are sizes, for each element's outermost atoms, however deep those lie. Each is within a sphere whose radius is about 0.4 of its atom's shortest bond, so a change in that bond at the face changes the value by that alone.", "The cut breaks 39.3 Fe–Pt (2.68 Å), 9.8 Fe–Fe (2.73 Å) and 9.8 Pt–Pt (2.73 Å) bonds per nm², for the two new faces together.", "The slab's two sides differ, so its energy and stress are their means, and any pair of numbers is in the order of the terminations.", "The slab is bare and stoichiometric. A learned potential (PET-OMat) chose its cut and starting positions, from which r²SCAN relaxed it, with its middle held. A reconstruction may have been missed, and no other thickness was tried.", "The values leave out spin–orbit coupling.", "The remaining notes are on the crystal's structure and ground state.", "r²SCAN can give a metal moments that are too large, or that the real one lacks, and can choose the wrong order."], "values": {"mean_surface_energy_J_per_m2": 2.18, "work_function_eV": [3.9, 4.64], "mean_tensile_surface_stress_averaged_over_directions_N_per_m": 0.3, "outer_atoms_move_out_from_slab_middle_A": [{"Fe": -0.24}, {"Pt": -0.08}], "moment_within_spheres_of_topmost_atoms_μB": [{"Fe": 3.28, "Pt": 0.43}, {"Fe": 3.38, "Pt": 0.46}], "their_moment_within_spheres_in_the_crystal_μB": [{"Fe": 3.29, "Pt": 0.4}, {"Fe": 3.29, "Pt": 0.4}]}, "structure": {"cell": {"a": 2.732, "c": 3.726}, "sites": [["Fe", "1a", 0, 0, 0], ["Pt", "1d", 0.5, 0.5, 0.5]], "relaxed_in": "r²SCAN", "starting_structure": "a measured one from the Crystallography Open Database", "slab": {"atoms": 12, "thickness_A": 16.4, "surface_cell": {"a": 2.73, "b": 3.73, "gamma": 90.0}}}, "ground_state": {"method": "r²SCAN", "program": "dft", "energy_above_hull_meV_per_atom": 0, "magnetic_order": "ferromagnetic"}, "notes_on_the_results": {"notes": ["Another cut of this face gives 2.26 J/m²."]}, "run_times": {"this_property": ["The learned potential PET-OMat, screening and relaxations of candidate slabs, 3 runs (at most 96 atoms): from 19 s (1 face) to 1.8 min (12 faces) on 16 vCPUs (AMD EPYC), summing to 2.6 min.", "r²SCAN relaxation in a fixed cell, 4 runs (spin-polarised, cell with vacuum): from 49 s (8 atoms, 196 k-points, 4 steps) to 5.8 min (24 atoms, 70 k-points, 5 steps) on 16 vCPUs (AMD EPYC), summing to 13 min.", "r²SCAN single point, 3 runs (spin-polarised, cell with vacuum): from 50 s (14 atoms, 240 k-points) to 3.2 min (24 atoms, 160 k-points) on 16 vCPUs (AMD EPYC), summing to 6.5 min.", "r²SCAN single point, 5 runs (spin-polarised): from 69 s (2 atoms, 7,200 k-points) to 3.8 min (8 atoms, 400 k-points, cell with vacuum) on 4 vCPUs (Intel Xeon), summing to 14 min.", "Together these used 6.9 vCPU-hours.", "These runs were for 4 cuts of its faces together."]}}